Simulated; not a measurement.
{"formula": "Sc4O4S3", "space_group": "Amm2", "property": "electric field gradients and quadrupole couplings", "method": {"name": "r²SCAN", "program": "dft", "known_error": "In our tests on 74 crystals, 83 quadrupole couplings of various elements lay typically 10% from the measured ones, and within 25% four times in five, though small ones can be far off."}, "notes": ["The gradients are for atoms at rest. Vzz is the tensor's principal value of largest size. A coupling is the size of eQVzz/h, for the isotope's tabulated quadrupole moment Q (Stone, IAEA, INDC(NDS)-0833, 2021). A site's number counts its element's sites in the structure's order.", "The remaining notes are on the crystal's structure and ground state.", "The gap in r²SCAN is typically 20 to 30% too narrow, by our tests."], "structure": {"cell": {"a": 7.825, "b": 3.513, "c": 11.323}, "sites": [["Sc", "2a", 0, 0, 0], ["Sc", "2b", 0.5, 0, 0.0134], ["Sc", "4c", 0.2381, 0, 0.677], ["O", "2a", 0, 0, 0.5928], ["O", "2b", 0.5, 0, 0.6139], ["O", "4c", 0.2459, 0, 0.0767], ["S", "2a", 0, 0, 0.3191], ["S", "4c", 0.3642, 0, 0.3436]], "relaxed_in": "r²SCAN", "starting_structure": "a calculated one from the Alexandria database"}, "values": {"sites": {"Sc1": {"Vzz_1e21_V_per_m2": -3.69, "asymmetry": 0.12, "Vzz_axis": "along b", "isotope": "45Sc", "quadrupole_coupling_size_MHz": 19.6, "highest_NQR_line_MHz": 4.2}, "Sc2": {"Vzz_1e21_V_per_m2": 4.11, "asymmetry": 0.58, "Vzz_axis": "along c", "isotope": "45Sc", "quadrupole_coupling_size_MHz": 21.8, "highest_NQR_line_MHz": 4.52}, "Sc3": {"Vzz_1e21_V_per_m2": 3.86, "asymmetry": 0.22, "Vzz_axis": "at 59° to its shortest bond (to O)", "isotope": "45Sc", "quadrupole_coupling_size_MHz": 20.5, "highest_NQR_line_MHz": 4.38}, "O1": {"Vzz_1e21_V_per_m2": -0.94, "asymmetry": 0.65, "isotope": "17O", "quadrupole_coupling_size_MHz": 0.58, "highest_NQR_line_MHz": 0.163}, "O2": {"Vzz_1e21_V_per_m2": -0.33, "asymmetry": 0.78, "isotope": "17O", "quadrupole_coupling_size_MHz": 0.206, "highest_NQR_line_MHz": 0.057}, "O3": {"Vzz_1e21_V_per_m2": 0.4, "asymmetry": 0.01, "isotope": "17O", "quadrupole_coupling_size_MHz": 0.249, "highest_NQR_line_MHz": 0.075}, "S1": {"Vzz_1e21_V_per_m2": 4.06, "asymmetry": 0.57, "isotope": "33S", "quadrupole_coupling_size_MHz": 6.81, "highest_NQR_line_MHz": 3.59}, "S2": {"Vzz_1e21_V_per_m2": 22.7, "asymmetry": 0.03, "isotope": "33S", "quadrupole_coupling_size_MHz": 38.1, "highest_NQR_line_MHz": 19.1}}}, "ground_state": {"method": "r²SCAN", "program": "dft", "energy_above_hull_meV_per_atom": 52, "magnetic_order": "none"}, "run_times": {"this_property": ["r²SCAN single point with electric field gradients (11 atoms, 288 k-points): 15 s on 4 vCPUs (AMD EPYC)."]}}